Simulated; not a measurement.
{"material": "amorphous SiO₂/largely crystalline HfO₂ with an oxide layer of 50% Ge and 50% Zr", "family": "dipole layers between amorphous silica and largely crystalline hafnia", "design": {"dopant": "Ge", "codopant": "Zr", "share": 50}, "added_cations_1e14_per_cm2": {"Ge": 3.63, "Zr": 3.63}, "method": "Learned potentials made this structure. NEP89 quenched the two films, and PET-MAD relaxed them, and then, with every mass set to 25 u, melted the middle of the stack at 5000 K, held it at 3200 K for 4.5 ps, cooled it to 1400 K in 9 ps and then to 100 K, and relaxed it. r²SCAN at 500 eV (PAW, Γ point, dipole correction) then relaxed it for up to 12 steps, towards 0.12 eV/Å. Atoms tagged 0 stayed where the potentials put them, and those tagged 2 moved as one body. The undoped stacks' and crystalline oxides' values were calculated beforehand in the DFT code, with the same PAW files. A threshold shift is the vacuum step of a blank, which is the same stack with a layer of HfO₂, less this stack's.", "check_against_measurements": "This method missed its check: for six elements, differences between mean shifts were 0.32 V off, where 0.25 was allowed and predicting no change gives 0.44. That supports a large change's direction, and not its size. The other quantities are unchecked. No measured shift was compared for Ge. No measured shift was compared for Zr.", "limits": "There is no silicon channel, gate metal or fixed charge, and the layer was put at the interface by hand. The potentials have no explicit long-range electrostatics. PET-MAD's energies favour large dipoles more than r²SCAN's do, so it probably exaggerates differences between layers. The slab's free faces can set its gap. The melt's height is fixed by an assumed volume for each oxide, which the added thickness mostly repeats.", "note": "This is one small glass. Its step scatters from glass to glass by 0.6 to 1.2 V, depending on the layer, so only the mean of many is a prediction. A state's shares are as the DFT code divides it among the atoms, and another division would give other shares.", "zero_of_the_shifts": "The blank only adds HfO₂ to HfO₂, which should shift nothing, yet its vacuum step lies 0.26 ± 0.05 V from that of the stack with no layer, for an unknown cause. So the zero of these shifts is unsure by about that much, and those from the blank were mostly more negative than the measured ones. This layer's mean shift is negative from the blank and positive from the stack with no layer, so the calculation doesn't show which way it moves a threshold.", "threshold_shift_of_all_cells_V": {"mean": -0.046, "standard_error": 0.062, "cells": 127, "mean_from_the_stack_with_no_layer": 0.218}, "r2SCAN": {"vacuum_step_hafnia_less_silica_eV": -2.003, "slab_gap_eV": 4.226, "highest_filled_state_shares": {"Si": 0.02, "O": 0.95, "Hf": 0.0, "Ge": 0.0, "Zr": 0.02}, "lowest_empty_state_shares": {"Si": 0.0, "O": 0.42, "Hf": 0.52, "Ge": 0.02, "Zr": 0.04}, "threshold_shift_V": 0.585, "largest_force_left_eV_per_angstrom": 0.092, "dopants": {"Ge": {"effective_coordination_number": 4.34, "oxygen_bond_angstrom": 1.786, "share_of_its_oxygens_on_Si": 0.44, "share_of_its_oxygens_on_Hf": 0.19}, "Zr": {"effective_coordination_number": 5.52, "oxygen_bond_angstrom": 2.107, "share_of_its_oxygens_on_Si": 0.43, "share_of_its_oxygens_on_Hf": 0.33}}, "Si_O_Si_bridges": 42, "oxygens_on_one_Si": 12, "O_O_bonds": 0}, "structure_from_the_learned_potentials": {"cell_angstrom": [10.5, 10.5, 29.0], "elements": "Si O O Si Si Si Si O O Si Si O Si O O O O O O Si O O Si O O O O Si O Si O Si O O O O O O Si O O O Si O Si O Si Si O Si O Si Si O O Si O O O O O O O Si O Si O O O O O O O O O Hf Hf Hf O O O Hf O Hf O Hf O Hf Hf Hf O O O Hf O O Hf Hf O O Hf Hf O O O Hf O O Hf O O Hf O O O O O Hf Hf O O Hf O O Hf O O Hf Hf O O O O O O O O O O O Hf O O O Ge O O O O O Ge Ge O O O O Zr Ge O O O O O Zr O Zr Zr O", "tags": "000110000011010101110110011001011111011101001111100011011110010010101010121212222212222122112112112121211122111211212122112212222111211211211122111111111111111111111111", "positions_angstrom": [[0.76, 0.581, 5.82], [4.452, 4.374, 7.986], [8.65, 3.185, 6.709], [3.766, 3.785, 12.04], [9.275, 5.181, 10.335], [4.683, 7.5, 6.519], [5.706, 1.906, 5.912], [0.191, 9.733, 6.526], [2.17, 0.05, 5.167], [8.631, 1.666, 6.12], [6.521, 6.68, 10.477], [5.002, 6.312, 9.949], [9.533, 9.768, 7.669], [0.367, 4.637, 14.116], [4.379, 6.017, 5.906], [1.262, 6.303, 12.136], [1.183, 1.844, 6.745], [4.944, 10.288, 12.083], [7.695, 5.51, 10.871], [10.253, 0.925, 13.102], [5.341, 3.475, 5.647], [5.549, 10.193, 9.468], [7.754, 2.064, 14.158], [3.704, 10.429, 7.422], [3.813, 7.754, 7.875], [7.41, 9.9, 13.824], [10.102, 6.572, 10.127], [9.352, 4.511, 7.312], [2.787, 3.875, 6.009], [0.809, 4.813, 12.537], [4.206, 8.718, 5.529], [0.01, 5.371, 15.559], [10.07, 9.965, 9.193], [7.926, 3.572, 14.728], [8.798, 1.699, 13.003], [8.899, 9.2, 11.552], [7.197, 1.58, 5.369], [8.391, 7.558, 13.651], [3.58, 3.409, 9.049], [10.093, 4.383, 11.54], [8.646, 0.603, 7.362], [3.631, 4.132, 10.481], [1.56, 3.396, 6.956], [2.054, 3.38, 8.501], [3.749, 7.276, 9.453], [2.199, 3.912, 12.658], [1.036, 7.081, 10.714], [5.2, 9.328, 10.848], [3.829, 8.578, 10.41], [7.62, 7.162, 7.668], [9.89, 1.242, 5.126], [4.726, 0.668, 8.452], [8.665, 9.088, 13.186], [4.191, 2.265, 12.191], [8.622, 8.436, 7.665], [10.245, 9.753, 10.787], [7.264, 7.13, 9.167], [3.963, 1.845, 9.294], [4.802, 4.832, 12.745], [9.582, 4.357, 8.909], [0.354, 4.46, 6.677], [9.978, 9.939, 13.757], [4.675, 0.869, 5.192], [4.265, 4.461, 6.361], [0.202, 0.626, 11.55], [3.661, 10.243, 5.797], [2.26, 6.677, 9.716], [8.454, 5.859, 7.084], [0.94, 8.658, 10.961], [5.608, 1.663, 7.529], [8.182, 1.419, 15.695], [6.298, 7.531, 6.781], [10.062, 4.956, 20.061], [6.55, 1.558, 23.871], [7.094, 10.306, 18.111], [5.112, 1.557, 22.346], [5.887, 1.549, 18.439], [10.367, 5.052, 22.341], [6.224, 10.306, 22.059], [8.994, 5.051, 23.81], [3.698, 6.812, 21.866], [10.362, 1.557, 22.343], [1.953, 1.808, 16.586], [5.109, 8.558, 22.351], [3.696, 10.31, 21.863], [7.697, 10.306, 23.444], [8.956, 3.297, 21.858], [3.444, 6.874, 19.769], [7.7, 6.805, 23.444], [7.7, 3.302, 23.441], [2.348, 5.178, 20.022], [4.766, 6.718, 18.253], [3.738, 8.562, 23.823], [0.958, 5.267, 18.5], [4.662, 3.348, 18.336], [8.95, 6.807, 21.859], [3.352, 10.285, 19.822], [8.605, 10.301, 19.678], [1.298, 8.557, 23.871], [7.526, 4.924, 19.848], [2.447, 6.807, 23.448], [8.725, 3.228, 19.692], [6.233, 3.305, 22.05], [10.059, 1.614, 20.152], [4.551, 10.272, 18.232], [3.281, 3.304, 19.815], [0.983, 3.305, 22.05], [6.555, 5.053, 23.871], [0.828, 1.474, 18.401], [5.636, 8.455, 16.362], [6.28, 5.782, 15.304], [2.449, 3.305, 23.445], [1.598, 3.359, 18.633], [2.235, 8.587, 20.078], [0.976, 6.807, 22.058], [4.848, 8.541, 20.156], [0.974, 10.308, 22.057], [8.642, 6.744, 19.697], [2.445, 10.308, 23.447], [8.99, 8.557, 23.814], [10.052, 6.88, 18.296], [6.05, 8.434, 18.432], [3.74, 1.557, 23.82], [3.705, 3.303, 21.862], [5.953, 5.052, 18.534], [6.225, 6.808, 22.06], [1.303, 5.054, 23.871], [10.361, 8.558, 22.343], [5.116, 5.054, 22.347], [2.252, 1.473, 19.949], [10.008, 10.265, 18.259], [10.054, 8.576, 20.223], [8.946, 10.308, 21.857], [4.861, 5.093, 20.237], [5.435, 1.192, 16.494], [6.55, 8.556, 23.874], [7.258, 6.695, 18.071], [7.563, 8.508, 19.851], [1.297, 1.56, 23.872], [4.78, 1.508, 20.192], [0.79, 8.574, 18.611], [9.604, 2.764, 17.786], [3.744, 5.056, 23.816], [8.99, 1.552, 23.816], [4.285, 8.378, 15.203], [7.132, 3.357, 17.73], [6.261, 8.109, 11.269], [1.17, 4.705, 16.458], [6.215, 1.742, 13.875], [10.206, 6.907, 15.441], [4.82, 5.396, 14.434], [4.71, 1.005, 13.325], [4.862, 10.007, 14.633], [3.656, 4.289, 15.134], [3.412, 1.468, 14.524], [7.503, 1.628, 19.797], [8.107, 6.94, 15.538], [8.394, 3.221, 16.451], [2.01, 10.249, 18.114], [4.069, 7.014, 14.196], [2.051, 6.947, 18.21], [0.73, 1.861, 13.957], [9.091, 4.938, 16.34], [3.476, 0.394, 16.373], [2.86, 9.02, 15.94], [2.071, 3.034, 14.945], [6.863, 10.198, 15.718], [8.134, 8.72, 16.252]]}, "structure_after_r2SCAN": {"cell_angstrom": [10.5, 10.5, 29.0], "elements": "Si O O Si Si Si Si O O Si Si O Si O O O O O O Si O O Si O O O O Si O Si O Si O O O O O O Si O O O Si O Si O Si Si O Si O Si Si O O Si O O O O O O O Si O Si O O O O O O O O O Hf Hf Hf O O O Hf O Hf O Hf O Hf Hf Hf O O O Hf O O Hf Hf O O Hf Hf O O O Hf O O Hf O O Hf O O O O O Hf Hf O O Hf O O Hf O O Hf Hf O O O O O O O O O O O Hf O O O Ge O O O O O Ge Ge O O O O Zr Ge O O O O O Zr O Zr Zr O", "tags": "000110000011010101110110011001011111011101001111100011011110010010101010121212222212222122112112112121211122111211212122112212222111211211211122111111111111111111111111", "positions_angstrom": [[0.76, 0.581, 5.82], [4.452, 4.374, 7.986], [8.65, 3.185, 6.709], [3.743, 3.741, 11.991], [9.25, 5.162, 10.322], [4.683, 7.5, 6.519], [5.706, 1.906, 5.912], [0.191, 9.733, 6.526], [2.17, 0.05, 5.167], [8.631, 1.666, 6.12], [6.514, 6.652, 10.46], [5.003, 6.282, 9.923], [9.533, 9.768, 7.669], [0.319, 4.555, 14.034], [4.379, 6.017, 5.906], [1.273, 6.234, 12.099], [1.183, 1.844, 6.745], [4.891, 10.24, 12.028], [7.674, 5.479, 10.865], [10.21, 0.854, 13.07], [5.341, 3.475, 5.647], [5.544, 10.166, 9.444], [7.696, 1.99, 14.047], [3.704, 10.429, 7.422], [3.813, 7.754, 7.875], [7.357, 9.829, 13.735], [10.082, 6.552, 10.133], [9.352, 4.511, 7.312], [2.787, 3.875, 6.009], [0.796, 4.747, 12.475], [4.206, 8.718, 5.529], [-0.048, 5.278, 15.464], [10.097, 9.948, 9.18], [7.87, 3.5, 14.611], [8.752, 1.611, 12.911], [8.905, 9.144, 11.506], [7.197, 1.58, 5.369], [8.338, 7.486, 13.585], [3.58, 3.403, 9.033], [10.074, 4.33, 11.496], [8.646, 0.603, 7.362], [3.597, 4.14, 10.456], [1.56, 3.396, 6.956], [2.054, 3.38, 8.501], [3.741, 7.239, 9.435], [2.177, 3.835, 12.623], [1.035, 7.032, 10.687], [5.188, 9.285, 10.807], [3.815, 8.535, 10.393], [7.62, 7.162, 7.668], [9.89, 1.242, 5.126], [4.726, 0.668, 8.452], [8.629, 9.019, 13.129], [4.173, 2.225, 12.109], [8.622, 8.436, 7.665], [10.262, 9.701, 10.764], [7.279, 7.113, 9.168], [3.967, 1.844, 9.293], [4.794, 4.764, 12.7], [9.582, 4.357, 8.909], [0.354, 4.46, 6.677], [9.923, 9.874, 13.735], [4.675, 0.869, 5.192], [4.265, 4.461, 6.361], [0.219, 0.561, 11.544], [3.661, 10.243, 5.797], [2.252, 6.633, 9.683], [8.454, 5.859, 7.084], [0.952, 8.607, 10.953], [5.608, 1.663, 7.529], [8.099, 1.342, 15.59], [6.298, 7.531, 6.781], [9.895, 4.827, 19.924], [6.363, 1.422, 23.723], [6.981, 10.2, 17.982], [4.925, 1.421, 22.198], [5.757, 1.433, 18.319], [10.181, 4.916, 22.193], [6.038, 10.17, 21.911], [8.808, 4.915, 23.662], [3.512, 6.676, 21.718], [10.175, 1.42, 22.194], [1.903, 1.716, 16.506], [4.923, 8.422, 22.203], [3.51, 10.174, 21.715], [7.511, 10.169, 23.295], [8.77, 3.161, 21.71], [3.296, 6.741, 19.612], [7.513, 6.669, 23.296], [7.514, 3.166, 23.293], [2.189, 5.059, 19.893], [4.64, 6.602, 18.109], [3.552, 8.426, 23.675], [0.813, 5.134, 18.384], [4.541, 3.221, 18.2], [8.763, 6.671, 21.711], [3.205, 10.144, 19.669], [8.472, 10.186, 19.529], [1.111, 8.421, 23.722], [7.359, 4.802, 19.72], [2.261, 6.671, 23.3], [8.573, 3.105, 19.553], [6.046, 3.169, 21.902], [9.904, 1.482, 20.013], [4.442, 10.152, 18.098], [3.142, 3.18, 19.67], [0.797, 3.168, 21.902], [6.369, 4.917, 23.723], [0.713, 1.342, 18.261], [5.534, 8.361, 16.241], [6.229, 5.684, 15.273], [2.262, 3.169, 23.297], [1.457, 3.235, 18.527], [2.073, 8.45, 19.938], [0.79, 6.671, 21.909], [4.684, 8.416, 20.013], [0.788, 10.172, 21.909], [8.49, 6.624, 19.553], [2.258, 10.172, 23.299], [8.804, 8.421, 23.666], [9.908, 6.752, 18.166], [5.913, 8.322, 18.297], [3.554, 1.421, 23.672], [3.519, 3.167, 21.714], [5.821, 4.934, 18.38], [6.038, 6.672, 21.912], [1.117, 4.918, 23.723], [10.175, 8.422, 22.195], [4.93, 4.918, 22.199], [2.108, 1.334, 19.806], [9.882, 10.143, 18.125], [9.894, 8.446, 20.071], [8.76, 10.172, 21.709], [4.692, 4.962, 20.079], [5.34, 1.103, 16.38], [6.364, 8.42, 23.726], [7.136, 6.582, 17.935], [7.409, 8.391, 19.714], [1.111, 1.424, 23.724], [4.621, 1.379, 20.052], [0.654, 8.442, 18.46], [9.503, 2.636, 17.667], [3.557, 4.92, 23.668], [8.804, 1.416, 23.668], [4.199, 8.3, 15.064], [7.045, 3.259, 17.605], [6.249, 8.078, 11.253], [1.111, 4.59, 16.352], [6.159, 1.667, 13.789], [10.158, 6.816, 15.366], [4.783, 5.317, 14.381], [4.644, 0.958, 13.242], [4.784, 9.94, 14.546], [3.618, 4.222, 15.086], [3.336, 1.408, 14.421], [7.355, 1.514, 19.671], [8.051, 6.85, 15.462], [8.314, 3.119, 16.332], [1.888, 10.106, 17.965], [4.027, 6.918, 14.083], [1.914, 6.812, 18.062], [0.645, 1.806, 13.952], [9.05, 4.822, 16.257], [3.381, 0.285, 16.247], [2.759, 8.924, 15.784], [2.02, 2.978, 14.883], [6.774, 10.114, 15.611], [8.035, 8.631, 16.158]]}, "run_times": ["melt and quench of 2 cells with the learned potential PET-MAD, 64 runs (168 atoms): 2,109 to 6,136 s each on 4 vCPUs (AMD EPYC, Intel Xeon).", "r²SCAN relaxation, 128 runs (168 atoms): 109 to 1,569 s each on 16 vCPUs (AMD EPYC, Intel Xeon).", "HSE06 single point, 4 runs (168 atoms): 424 to 1,477 s each on 16 vCPUs (AMD EPYC, Intel Xeon)."]}